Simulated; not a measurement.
{"material": "amorphous Hf₅₆La₂₃Al₂₁ oxide", "family": "amorphous high-κ oxides", "design": {"base": "Hf", "second": "La", "second_percent": 23, "third": "Al", "third_percent": 21, "fourth": null, "fourth_percent": 0, "nitrogen": 0}, "nominal_atomic_percent": {"Al": 7.55, "Hf": 20.14, "La": 8.27, "O": 64.03}, "method": "The learned potential PET-MAD-S 1.6 cooled 6 melts of about 100 atoms (starting temperature 4300 to 4500 K) at 95 to 99 K/ps, with its pressure corrected to DFT's, to 45% of their starting temperature, and then to 300 K in a few ps. r²SCAN+rVV10 then relaxed each glass's atoms and volume at 0 K. Springs kept the hot anions from pairing. So fast a quench leaves more disorder than a real glass has, and the composition may really crystallise or unmix. VASP then calculated the cells in r²SCAN+rVV10 at one k-point, without spin. A learned potential proposes how the ions follow a strain or a field, and directions in which it slides are pinned. That can leave one cell's modulus a fifth too high. The moduli are Voigt's averages, an upper bound. Neighbours are counted within 1.32 times the cation's usual distance to its three nearest anions, and their means are over the cations. The mean bond length averages each kind of bond's median. The formation energy is from the elements' crystals and molecules, with no correction. The electrons' responses are plain r²SCAN's. The spectrum is of independent electrons on a finer mesh, with the empty bands raised by HSE06's shift. Tauc's line is fitted where α is 30,000 to 200,000 per cm, and no gap is given where it ends well below the cells' lowest transitions. The index is at 633 nm, from ε∞ in a finite field, with that spectrum's dispersion.", "check_against_measurements": {"summary": "Against measurements on dense films and bulk glasses of oxides and oxynitrides, this method's mean error, and its root-mean-square error in a change, were: density 1% low and 5% (45 cases); Young's modulus 18% low and 21% (29 cases); index 1% high and 3% (34 cases); dielectric constant κ 3% low and 37% (76 cases); Tauc gap 13% low and 23% (31 cases, and 1 with no value). Over amorphous materials of all sorts, they were 1% high and 2% for 50 bond lengths, and 1% high and 13% for 53 coordination numbers. No formation energy or thermal conductivity was compared.", "properties": {"density": {"bar": "met", "least_change_taken_as_resolved": "12%"}, "Young's modulus": {"bar": "missed, with an error in a change of 21% (23% among films), against a bar of 11% and 64% for predicting no change", "least_change_taken_as_resolved": "26%"}, "refractive index": {"bar": "missed, with an error in a change of 4.1% among films, against a bar of 3.5% and 19% for predicting no change", "least_change_taken_as_resolved": "7%"}, "dielectric constant κ": {"bar": "missed, with an error in a change of 37% (45% among films), against a bar of 15% and 90% for predicting no change", "least_change_taken_as_resolved": "57%"}, "Tauc gap": {"bar": "missed, with an error in a change of 23%, against a bar of 9% and 39% for predicting no change", "least_change_taken_as_resolved": "26%"}, "mean bond length": {"bar": "missed, with an error in a change of 2.7% among films, against a bar of 2% and 22% for predicting no change", "least_change_taken_as_resolved": "4%"}, "mean coordination number": {"bar": "missed, with an error in a change of 13% (15% among films), against a bar of 10% and 69% for predicting no change", "least_change_taken_as_resolved": "17%"}}}, "density_g_per_cm3": {"mean": 7.61, "standard_error": 0.049, "cells": 6}, "youngs_modulus_gpa": {"mean": 129.092, "standard_error": 7.256, "cells": 6}, "refractive_index": {"mean": 2.01, "standard_error": 0.009, "cells": 4}, "static_dielectric_constant": {"mean": 18.388, "standard_error": 0.466, "cells": 4}, "tauc_gap_ev": {"mean": 5.452, "standard_error": 0.058, "cells": 4}, "mean_coordination": {"mean": 6.152, "standard_error": 0.059, "cells": 6}, "mean_bond_length_angstrom": {"mean": 2.167, "standard_error": 0.006, "cells": 6}, "formation_energy_ev_per_atom": {"mean": -3.66, "standard_error": 0.007, "cells": 6}, "neighbours": {"Al": {"O": {"number": 4.478, "median_distance_angstrom": 1.792}}, "Hf": {"O": {"number": 6.306, "median_distance_angstrom": 2.106}}, "La": {"O": {"number": 7.32, "median_distance_angstrom": 2.503}}, "O": {"Al": {"number": 0.534, "median_distance_angstrom": 1.792}, "Hf": {"number": 1.977, "median_distance_angstrom": 2.106}, "La": {"number": 0.948, "median_distance_angstrom": 2.503}}}, "spectrum": {"note": "Near and below the gap it includes the defect states that so fast a quench leaves.", "photon_energy_ev": [4.5, 5.0, 5.5, 6.0, 6.5, 7.0, 7.5, 8.0, 8.5], "epsilon_2": [0.0, 0.0, 0.037, 0.336, 1.089, 2.406, 3.588, 4.275, 4.666]}, "notes_on_the_results": {"remarks": ["HSE06's highest filled and lowest empty levels at Γ, which may be a defect's, lie 5.38, 5.23, 5.30, 5.36 eV apart in the cells. It puts the six levels on each side of the gap 1.14 eV further apart, on average, than r²SCAN does.", "Tauc's line is fitted to the cells' mean r²SCAN spectrum of independent electrons, raised by that much, where α is 30,000 to 200,000 cm⁻¹. α first reaches 10,000 cm⁻¹ at 5.65 eV and 100,000 cm⁻¹ at 6.35 eV.", "The cells' own indices are 2.023, 2.023, 1.986, 2.006, and those cells' mean density is 7.592 g/cm³."]}, "run_times": ["melt and quench on the learned potential PET-MAD-S 1.6 (with VASP's single points, to correct its pressure), 3 runs (100 atoms): 8,750 to 9,030 s each on 4 vCPUs (AMD EPYC).", "r²SCAN+rVV10 relaxation in VASP, 6 runs (100 to 103 atoms): 333 to 3,540 s each on 16 vCPUs (AMD EPYC, Intel Xeon).", "r²SCAN response to a field in VASP, 4 runs (100 to 103 atoms): 1,592 to 2,591 s each on 16 vCPUs (AMD EPYC, Intel Xeon).", "r²SCAN+rVV10 force constants in VASP, 4 runs (100 to 103 atoms): 709 to 1,280 s each on 16 vCPUs (AMD EPYC).", "r²SCAN+rVV10 elastic constants in VASP, 6 runs (100 to 103 atoms): 1,208 to 3,280 s each on 16 vCPUs (AMD EPYC, Intel Xeon).", "HSE06 levels in VASP, 4 runs (100 to 103 atoms): 265 to 635 s each on 16 vCPUs (AMD EPYC).", "r²SCAN optical spectrum in VASP, 4 runs (100 to 103 atoms): 612 to 1,299 s each on 16 vCPUs (AMD EPYC, Intel Xeon).", "melt and quench on the learned potential PET-MAD-S 1.6, 3 runs (100 to 103 atoms): 3,696 to 5,430 s each on 4 vCPUs (Intel Xeon)."]}